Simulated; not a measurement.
{"formula": "Ni3FeSe4", "space_group": "P-43m", "property": "dielectric response", "method": {"name": "r²SCAN+U (U = 2.5 eV on Fe and 2.4 eV on Ni) finite displacements for the vibrations and the Born charges, by forces and Berry phases, and HSE06 perturbation theory for the electronic permittivity, at 0 K, in its magnetic order", "program": "dft", "known_error": "In our tests of this method on magnetic insulators in which HSE06 gave a value, most of them with a U, the electronic permittivity was typically 5% from the measured one (12 crystals, whose mean errors reached 10%), and the static one typically 7% (15, many measured at room temperature, whose mean errors reached 21%)."}, "notes": ["Perturbation theory here doesn't take r²SCAN with spin, so the electronic permittivity is HSE06's, on the same structure.", "HSE06, or a U, can also open a gap in a crystal that is really a metal, and an insulator's response then doesn't apply to it.", "The indices and the reflectance, at normal incidence, hold well below the gap and above the vibrations, and the polarisability is by Clausius and Mossotti's relation. A single permittivity is a mean over directions, and the single index and the reflectance follow from the mean electronic permittivity. The principal indices are listed lowest first, and the birefringence is their spread.", "Tensors have x along a and y in the plane of a and b.", "The listed frequencies are harmonic, at Γ and transverse, with each degenerate set given once. Stability away from Γ wasn't calculated.", "The static permittivity is for a cell that keeps its shape, so it leaves out any part from a piezoelectric strain.", "The remaining notes are on the crystal's structure and ground state.", "Without a U, r²SCAN can turn an insulating sulfide or selenide with moments into a metal, as r²SCAN did GaV₄S₈ in our tests, though most such metals had no gap in HSE06 either.", "r²SCAN can give a metal moments that are too large, or that the real one lacks, and can choose the wrong order."], "caution": "Some of these results are doubtful; see the notes after them.", "values": {"static_permittivity": 9.66, "electronic_permittivity": 8.61, "ionic_permittivity": 1.05, "refractive_index": 2.93, "principal_refractive_indices": [2.749, 2.996, 3.049], "birefringence": 0.3, "reflectance_below_the_gap": 0.242, "electronic_polarisability_Å3_per_formula_unit": 30.3, "static_permittivity_tensor": [[8.88, -0.92, -0.36], [-0.92, 9.91, -0.17], [-0.36, -0.17, 10.2]], "electronic_permittivity_tensor": [[8.33, -0.77, -0.39], [-0.77, 8.65, -0.22], [-0.39, -0.22, 8.84]], "born_charges_e": [{"site": "Ni1", "mean": 1.2, "tensor": [[0.51, 0.08, 0.02], [0.01, 0.72, 0.27], [-0.05, 1.0, 2.38]]}, {"site": "Ni2", "mean": 1.19, "tensor": [[0.7, -0.21, 0.27], [-0.05, 2.25, -0.67], [0.14, -0.21, 0.61]]}, {"site": "Ni3", "mean": 0.0, "tensor": [[-0.25, 0.33, -0.04], [0.16, 0.11, 0.13], [0.09, -0.27, 0.15]]}, {"site": "Fe", "mean": 1.39, "tensor": [[1.57, 0.11, 0.14], [-0.04, 1.3, -0.01], [0.01, -0.14, 1.29]]}, {"site": "Se1", "mean": -0.8, "tensor": [[-0.58, -0.5, -0.44], [0.12, -1.1, 0.07], [-0.37, 0.09, -0.72]]}, {"site": "Se2", "mean": -1.02, "tensor": [[-0.69, 0.35, 0.39], [0.01, -1.25, 0.21], [0.17, 0.04, -1.11]]}, {"site": "Se3", "mean": -0.99, "tensor": [[-0.76, -0.46, 0.27], [-0.2, -1.03, -0.19], [-0.03, -0.17, -1.17]]}, {"site": "Se4", "mean": -0.98, "tensor": [[-0.5, 0.31, -0.6], [-0.02, -1.0, 0.21], [0.04, -0.34, -1.43]]}], "infrared_active_frequencies_cm-1": [68, 75, 79, 111, 114, 121, 150, 155, 161, 165, 178, 192, 196, 202, 207, 216, 228, 234, 275, 281, 284], "permittivity_that_each_adds": [0.08, 0.01, 0.0, 0.0, 0.01, 0.01, 0.04, 0.02, 0.0, 0.07, 0.01, 0.1, 0.0, 0.04, 0.0, 0.02, 0.27, 0.18, 0.1, 0.03, 0.04], "other_optical_frequencies_cm-1": [], "highest_polar_longitudinal_frequency_cm-1": 286}, "structure": {"cell": {"a": 5.376}, "sites": [["Ni", "3c", 0, 0.5, 0.5], ["Fe", "1b", 0.5, 0.5, 0.5], ["Se", "4e", 0.2481, 0.2481, 0.2481]], "relaxed_in": "r²SCAN", "starting_structure": "a calculated one from the Open Quantum Materials Database"}, "ground_state": {"method": "r²SCAN", "program": "dft", "energy_above_hull_meV_per_atom": 37, "magnetic_order": "ferrimagnetic"}, "notes_on_the_results": {"notes": ["Those differ slightly, which adds to the error of any difference between the runs, and can by itself fail a check.", "In r²SCAN the gap is under 0.3 eV, so the crystal was relaxed again in r²SCAN+U, with a U of 2.5 eV on Fe and 2.4 eV on Ni. These results are for that crystal, and the structure that is given is the one from which it began. The new cell is 13.8% larger, with the space group P1, and its gap on the k-mesh is 0.36 eV. Any axes, sites and symmetries in these results are that group's.", "Of the 1.05 that the ions add to the mean permittivity, 0.27 comes from the vibration at 228 cm⁻¹ (kinetic energy 59% Ni and 38% Se), 0.18 from that at 234 cm⁻¹ (56% Ni and 40% Se) and 0.10 from that at 275 cm⁻¹ (53% Fe, 30% Se and 17% Ni). The lowest vibration that adds 0.1 or more is at 192 cm⁻¹ (53% Ni and 43% Se), and adds 0.10. The polar vibrations' mean frequency, weighted by what each adds and taken over inverse squares, is 159 cm⁻¹.", "The lowest optical vibration's kinetic energy is 52% Ni and 48% Se, and the highest one's 54% Fe, 30% Se and 16% Ni.", "In r²SCAN+U the crystal relaxed again into space group P1, with a volume 14% larger than the given structure's. So the given structure's own values may differ.", "The crystal has no gap in r²SCAN, and a separate run found one of 0.05 eV in HSE06. That gap is from a start with the d or f orbitals filled another way, which ends 35 meV per atom below the usual start, with no atom moved. A run from such a start needn't keep the magnetic order.", "Where the gap without exact exchange is narrow or closed, as it is here, HSE06's electronic permittivity can be far off.", "A comparison in PBEsol, with a U of 3.5 eV on Fe and 6.2 eV on Ni, on the crystal relaxed again, gave no result. In PBEsol+U the crystal has no gap, so it screens a steady field completely. That relaxation, and any run in PBEsol with phonons or Berry phases, count in this record's times, but not in its values."]}, "run_times": {"this_property": ["r²SCAN+U single point, 9 runs (8 atoms, spin-polarised): from 10 s to 43 s (both of those: 54 k-points) on 4 vCPUs, summing to 3.1 min.", "r²SCAN+U single point (8 atoms, 256 k-points, spin-polarised): 17 s on 16 vCPUs (AMD EPYC).", "r²SCAN+U search for the lowest filling of the orbitals, 3 runs (8 atoms, spin-polarised, light settings): from 17 s (16 k-points) to 7.6 min (3×3×3 k-mesh) on 4 vCPUs (Intel Xeon), summing to 9.6 min.", "r²SCAN+U relaxation (8 atoms, 256 k-points, spin-polarised, 7 steps): 47 s on 4 vCPUs (AMD EPYC).", "r²SCAN+U relaxation, 4 runs (8 atoms, spin-polarised): from 9 s (256 k-points, 2 steps) to 67 s (108 k-points, 8 steps) on 16 vCPUs, summing to 2.3 min.", "r²SCAN+U single point (8 atoms, 54 k-points, spin-polarised): 2.3 min on 4 vCPUs (AMD EPYC).", "r²SCAN+U single point with band energies, 3 runs (8 atoms, 224 k-points, spin-polarised): from 23 s (bands at 15 k-points) to 37 s (bands at 74 k-points) on 16 vCPUs, summing to 94 s.", "r²SCAN+U finite-difference Γ-point phonons with their ground state (8 atoms, 224 k-points, spin-polarised): 26 min on 16 vCPUs (Intel Xeon).", "r²SCAN+U single point with Berry-phase polarisation, 49 runs (8 atoms, 7×7×7 k-mesh, spin-polarised): 28 s to 2.0 min each on 16 vCPUs, summing to 45 min.", "HSE06 single point (8 atoms, 48 k-points, spin-polarised): 14 min on 16 vCPUs (Intel Xeon).", "HSE06 DFPT permittivity and Born charges with their ground state (8 atoms, 48 k-points, further k-points of its own for the field's response, spin-polarised): 20 min on 32 vCPUs (Intel Xeon).", "PBEsol+U single point, 8 runs (8 atoms, spin-polarised): from 13 s (36 k-points, light settings) to 34 s (48 k-points) on 4 vCPUs (Intel Xeon), summing to 2.6 min.", "PBEsol+U search for the lowest filling of the orbitals, 2 runs (8 atoms, 16 k-points, spin-polarised, light settings): 29 s to 3.4 min each on 4 vCPUs (Intel Xeon).", "PBEsol+U relaxation, 2 runs (8 atoms, spin-polarised): 95 s (540 k-points, 6 steps) and 1.9 min (224 k-points, 9 steps) on 16 vCPUs.", "PBEsol+U single point with band energies, 3 runs (8 atoms, 540 k-points, spin-polarised): from 27 s (bands at 73 k-points) to 91 s (bands at 30 k-points) on 16 vCPUs, summing to 2.7 min.", "Together these used 38 vCPU-hours."]}}